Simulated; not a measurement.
{"formula": "RbLi2(NH2)3", "space_group": "Cmcm", "property": "refractive index and optical absorption", "method": {"name": "r²SCAN+rVV10 by independent particles, moved to HSE06's gap, without excitons, local fields, phonons or spin–orbit coupling", "program": "dft", "known_error": "In our tests on 54 crystals with direct gaps over 1.2 eV, it missed the refractive index measured below the gap by 3% on average, while Abbe numbers were about a quarter too high, and absorption near the edge was often only half the measured."}, "notes": ["Local fields would lower the index and the absorption most for light polarised perpendicular to its chains.", "The onsets share the error of HSE06's gap. In our tests on 150 semiconductors to which it gave 1 to 4 eV, HSE06 missed the measured gap by 0.3 eV on average, and was up to about 1 eV too narrow in ionic ones.", "The remaining notes are on the crystal's structure and ground state.", "The gap in r²SCAN+rVV10 is typically 20 to 30% too narrow, by our tests."], "values": {"refractive_index_at_long_wavelengths": 1.62, "electronic_permittivity": 2.63, "refractive_index_at_589_nm": 1.65, "refractive_index_at_589_nm_by_polarisation": {"along a": 1.62, "along b": 1.62, "along c": 1.71}, "birefringence_at_long_wavelengths": 0.059, "birefringence_at_589_nm": 0.086, "abbe_number": 29, "onset_of_direct_absorption_at_1_per_μm_eV": 3.54, "onset_above_band_gap_eV": 0.02, "onset_of_direct_absorption_at_10_per_μm_eV": 5.92, "direct_absorption_at_589_nm_per_μm": 0, "efficiency_of_an_ideal_solar_cell_0.5_μm_thick_by_direct_absorption_percent": 1.1}, "structure": {"cell": {"a": 8.504, "b": 10.826, "c": 5.21}, "sites": [["Rb", "4c", 0, 0.2159, 0.25], ["Li", "8e", 0.3544, 0, 0], ["N", "4c", 0, 0.599, 0.25], ["N", "8g", 0.2249, 0.8979, 0.25], ["H", "8g", 0.0927, 0.6589, 0.25], ["H", "8g", 0.1144, 0.9348, 0.25], ["H", "8g", 0.202, 0.8056, 0.25]], "relaxed_in": "r²SCAN+rVV10", "starting_structure": "a calculated one from the Materials Project"}, "ground_state": {"method": "r²SCAN+rVV10", "program": "dft", "energy_above_hull_meV_per_atom": 10, "magnetic_order": "none"}, "notes_on_the_results": {"notes": ["Every transition is moved up by 0.92 eV, which makes the least direct gap 3.51 eV, as in HSE06. That is also its band gap.", "The transition across r²SCAN+rVV10's least direct gap, at Γ, is allowed: its Kane energy 2|p|²/m is 1.51 eV, as a mean over polarisations (0.00 along a, 0.00 along b and 4.5 along c).", "Some polarisation reaches 1 per μm at 3.51 eV, and at 4.59 eV all of them do, a spread of 1.08 eV. By axis, it is first reached at 4.56 eV along a, 4.59 eV along b and 3.51 eV along c.", "Up to 11 eV, the mean ε₂, smoothed, has peaks of 2.2 at 8.2 eV and 2.1 at 9.9 eV."]}, "run_times": {"this_property": ["HSE06 single point with band energies (24 atoms, 54 k-points, bands at 2 k-points): 18 s on 16 vCPUs (AMD EPYC).", "r²SCAN+rVV10 single point with independent-particle optics, 2 runs (24 atoms, 80 k-points): 23 s (1 k-point for the optics, 35 empty bands) and 3.4 min (59 empty bands) on 4 vCPUs (AMD EPYC).", "Together these used 20 vCPU-minutes."]}}